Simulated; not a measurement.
{"series": "A film of a tetragonal (P4mm) perovskite-type crystal (001), 17 cation planes thick, ending in AO, at the polar bulk's lattice, between Cu(001) electrodes", "what_changes": "the film", "about": "These values are gathered from the members' own records, and the series may have further members that aren't given here. A pair of members is compared in the methods that have both. The methods disagree on it if two put it in opposite orders, each by more than any stated margin, and it's otherwise too close to tell if one is within that margin. Signs are counted likewise. A percentage is null where the mean size is within the margin. Agreement between methods doesn't show that they're right.", "quantities": [{"quantity": "the electron barrier at the top electrode, with the polarisation pointing towards it, with HSE06's band edges, in eV", "methods_and_checks": ["Each is a shorted, periodic stack at 0 K, relaxed in r²SCAN+rVV10 in VASP from one domain, with interfaces that the learned potential PET-MAD proposed. The other methods are single points on that structure. The electrodes are strained onto the film, by amounts and in cells that can differ between members. An alloy is one ordered arrangement. A stack with an electrode of pure Fe, Co or Ni has collinear spin, and any other has no spin, even if it's magnetic. A barrier is the distance from the Fermi level to the film's band edge, extrapolated to its outermost cations along the straight line of the electrostatic potential at its middle's atoms, whose slope is the field. In a polar (001) fluorite that line is fitted with a tail from each face, which falls to 31% a plane, so its field is the one that the middle would have without the faces' distortions. The values with HSE06's edges are r²SCAN+rVV10's, moved by HSE06's shift of the edge in the film's bulk, so for one bulk their changes are r²SCAN+rVV10's own. These ideal interfaces miss our marks against measured ones, which are rough, oxidised and full of defects. Our 52 barriers with HSE06's edges are a mean of 0.6 eV (28%) off, counting three that we couldn't calculate as wholly wrong, and their changes between electrodes 0.47 eV (94%), with 71% of signs right. In GaN the Fermi level always came out too near the valence band, by up to 1.2 eV. In our own tests, HSE06 in the whole stack differed from its edges alone by a mean of 0.15 eV, and by up to 0.7 (25%). An electrode twice as thick moved two stacks' barriers by up to 0.07 eV (3%), and Quantum ESPRESSO matched VASP's PBEsol barriers to a mean of 0.01 eV (under 1%). Faces of nearly the same energy can have very different barriers, and the search can miss a lower one. Between HfO₂, Hf₀.₅Zr₀.₅O₂ and ZrO₂ on one electrode, beyond the usual shift between those films, 30% of the barriers differed by over 0.25 eV (14% of their mean), and the worst by 2.5 eV, which can reverse the change on switching. So such a difference may come from the face that was found, and not from the film or electrode."], "members": [{"member": "PbTiO₃", "note": "Its cell has 15 Å², with an electrode strained by up to 9%. It has doubts on the k-mesh and carriers that may spill into the film in r²SCAN+rVV10.", "HSE06's edges on r²SCAN+rVV10's line-up": 0.77}, {"member": "PbZr₀.₅Ti₀.₅O₃", "note": "Its cell has 32 Å², with an electrode strained by up to 0%. It has no rotation axis, so its faces can slide as they relax. ", "HSE06's edges on r²SCAN+rVV10's line-up": 1.27}]}, {"quantity": "the electron barrier at the top electrode, with the polarisation pointing towards it, in eV", "methods_and_checks": ["Each is a shorted, periodic stack at 0 K, relaxed in r²SCAN+rVV10 in VASP from one domain, with interfaces that the learned potential PET-MAD proposed. The other methods are single points on that structure. The electrodes are strained onto the film, by amounts and in cells that can differ between members. An alloy is one ordered arrangement. A stack with an electrode of pure Fe, Co or Ni has collinear spin, and any other has no spin, even if it's magnetic. A barrier is the distance from the Fermi level to the film's band edge, extrapolated to its outermost cations along the straight line of the electrostatic potential at its middle's atoms, whose slope is the field. In a polar (001) fluorite that line is fitted with a tail from each face, which falls to 31% a plane, so its field is the one that the middle would have without the faces' distortions. These ideal interfaces miss our marks against measured ones, which are rough, oxidised and full of defects. Our 52 barriers with HSE06's edges are a mean of 0.6 eV (28%) off, counting three that we couldn't calculate as wholly wrong, and their changes between electrodes 0.47 eV (94%), with 71% of signs right. In GaN the Fermi level always came out too near the valence band, by up to 1.2 eV. In our own tests, HSE06 in the whole stack differed from its edges alone by a mean of 0.15 eV, and by up to 0.7 (25%). An electrode twice as thick moved two stacks' barriers by up to 0.07 eV (3%), and Quantum ESPRESSO matched VASP's PBEsol barriers to a mean of 0.01 eV (under 1%). Faces of nearly the same energy can have very different barriers, and the search can miss a lower one. Between HfO₂, Hf₀.₅Zr₀.₅O₂ and ZrO₂ on one electrode, beyond the usual shift between those films, 30% of the barriers differed by over 0.25 eV (14% of their mean), and the worst by 2.5 eV, which can reverse the change on switching. So such a difference may come from the face that was found, and not from the film or electrode."], "members": [{"member": "PbTiO₃", "note": "Its cell has 15 Å², with an electrode strained by up to 9%. It has doubts on the k-mesh and carriers that may spill into the film in r²SCAN+rVV10.", "r²SCAN+rVV10": 0.24, "PBEsol": 0.13, "LDA": 0.06, "RPBE": 0.14}, {"member": "PbZr₀.₅Ti₀.₅O₃", "note": "Its cell has 32 Å², with an electrode strained by up to 0%. It has no rotation axis, so its faces can slide as they relax. ", "r²SCAN+rVV10": 0.96, "PBEsol": 0.77, "LDA": 0.7, "RPBE": 0.79}], "agreement": {"margin": 0.05, "all methods": {"on_each_member's_sign": {"agree": 2, "disagree": 0}, "on_each_pair's_order": {"agree": 1, "disagree": 0}}, "PBEsol against r²SCAN+rVV10": {"on_each_member's_sign": {"agree": 2, "disagree": 0}, "on_each_pair's_order": {"agree": 1, "disagree": 0}, "mean_difference": -0.15, "mean_absolute_difference_as_percent_of_the_mean_size": 25.0, "mean_absolute_difference_in_changes_between_members_as_percent_of_their_mean_size": 11.1}, "LDA against r²SCAN+rVV10": {"on_each_member's_sign": {"agree": 2, "disagree": 0}, "on_each_pair's_order": {"agree": 1, "disagree": 0}, "mean_difference": -0.22, "mean_absolute_difference_as_percent_of_the_mean_size": 36.7, "mean_absolute_difference_in_changes_between_members_as_percent_of_their_mean_size": 11.1}, "RPBE against r²SCAN+rVV10": {"on_each_member's_sign": {"agree": 2, "disagree": 0}, "on_each_pair's_order": {"agree": 1, "disagree": 0}, "mean_difference": -0.135, "mean_absolute_difference_as_percent_of_the_mean_size": 22.5, "mean_absolute_difference_in_changes_between_members_as_percent_of_their_mean_size": 9.7}}}, {"quantity": "the electron barrier at the top electrode, with the polarisation pointing away from it, with HSE06's band edges, in eV", "methods_and_checks": ["Each is a shorted, periodic stack at 0 K, relaxed in r²SCAN+rVV10 in VASP from one domain, with interfaces that the learned potential PET-MAD proposed. The other methods are single points on that structure. The electrodes are strained onto the film, by amounts and in cells that can differ between members. An alloy is one ordered arrangement. A stack with an electrode of pure Fe, Co or Ni has collinear spin, and any other has no spin, even if it's magnetic. A barrier is the distance from the Fermi level to the film's band edge, extrapolated to its outermost cations along the straight line of the electrostatic potential at its middle's atoms, whose slope is the field. In a polar (001) fluorite that line is fitted with a tail from each face, which falls to 31% a plane, so its field is the one that the middle would have without the faces' distortions. The values with HSE06's edges are r²SCAN+rVV10's, moved by HSE06's shift of the edge in the film's bulk, so for one bulk their changes are r²SCAN+rVV10's own. These ideal interfaces miss our marks against measured ones, which are rough, oxidised and full of defects. Our 52 barriers with HSE06's edges are a mean of 0.6 eV (28%) off, counting three that we couldn't calculate as wholly wrong, and their changes between electrodes 0.47 eV (94%), with 71% of signs right. In GaN the Fermi level always came out too near the valence band, by up to 1.2 eV. In our own tests, HSE06 in the whole stack differed from its edges alone by a mean of 0.15 eV, and by up to 0.7 (25%). An electrode twice as thick moved two stacks' barriers by up to 0.07 eV (3%), and Quantum ESPRESSO matched VASP's PBEsol barriers to a mean of 0.01 eV (under 1%). Faces of nearly the same energy can have very different barriers, and the search can miss a lower one. Between HfO₂, Hf₀.₅Zr₀.₅O₂ and ZrO₂ on one electrode, beyond the usual shift between those films, 30% of the barriers differed by over 0.25 eV (14% of their mean), and the worst by 2.5 eV, which can reverse the change on switching. So such a difference may come from the face that was found, and not from the film or electrode."], "members": [{"member": "PbTiO₃", "note": "Its cell has 15 Å², with an electrode strained by up to 9%. It has doubts on the k-mesh and carriers that may spill into the film in r²SCAN+rVV10.", "HSE06's edges on r²SCAN+rVV10's line-up": 1.85}, {"member": "PbZr₀.₅Ti₀.₅O₃", "note": "Its cell has 32 Å², with an electrode strained by up to 0%. It has no rotation axis, so its faces can slide as they relax. ", "HSE06's edges on r²SCAN+rVV10's line-up": 1.33}]}, {"quantity": "the electron barrier at the top electrode, with the polarisation pointing away from it, in eV", "methods_and_checks": ["Each is a shorted, periodic stack at 0 K, relaxed in r²SCAN+rVV10 in VASP from one domain, with interfaces that the learned potential PET-MAD proposed. The other methods are single points on that structure. The electrodes are strained onto the film, by amounts and in cells that can differ between members. An alloy is one ordered arrangement. A stack with an electrode of pure Fe, Co or Ni has collinear spin, and any other has no spin, even if it's magnetic. A barrier is the distance from the Fermi level to the film's band edge, extrapolated to its outermost cations along the straight line of the electrostatic potential at its middle's atoms, whose slope is the field. In a polar (001) fluorite that line is fitted with a tail from each face, which falls to 31% a plane, so its field is the one that the middle would have without the faces' distortions. These ideal interfaces miss our marks against measured ones, which are rough, oxidised and full of defects. Our 52 barriers with HSE06's edges are a mean of 0.6 eV (28%) off, counting three that we couldn't calculate as wholly wrong, and their changes between electrodes 0.47 eV (94%), with 71% of signs right. In GaN the Fermi level always came out too near the valence band, by up to 1.2 eV. In our own tests, HSE06 in the whole stack differed from its edges alone by a mean of 0.15 eV, and by up to 0.7 (25%). An electrode twice as thick moved two stacks' barriers by up to 0.07 eV (3%), and Quantum ESPRESSO matched VASP's PBEsol barriers to a mean of 0.01 eV (under 1%). Faces of nearly the same energy can have very different barriers, and the search can miss a lower one. Between HfO₂, Hf₀.₅Zr₀.₅O₂ and ZrO₂ on one electrode, beyond the usual shift between those films, 30% of the barriers differed by over 0.25 eV (14% of their mean), and the worst by 2.5 eV, which can reverse the change on switching. So such a difference may come from the face that was found, and not from the film or electrode."], "members": [{"member": "PbTiO₃", "note": "Its cell has 15 Å², with an electrode strained by up to 9%. It has doubts on the k-mesh and carriers that may spill into the film in r²SCAN+rVV10.", "r²SCAN+rVV10": 1.33, "PBEsol": 1.15, "LDA": 1.11, "RPBE": 1.19}, {"member": "PbZr₀.₅Ti₀.₅O₃", "note": "Its cell has 32 Å², with an electrode strained by up to 0%. It has no rotation axis, so its faces can slide as they relax. ", "r²SCAN+rVV10": 1.02, "PBEsol": 0.9, "LDA": 0.85, "RPBE": 0.92}], "agreement": {"margin": 0.05, "all methods": {"on_each_member's_sign": {"agree": 2, "disagree": 0}, "on_each_pair's_order": {"agree": 1, "disagree": 0}}, "PBEsol against r²SCAN+rVV10": {"on_each_member's_sign": {"agree": 2, "disagree": 0}, "on_each_pair's_order": {"agree": 1, "disagree": 0}, "mean_difference": -0.15, "mean_absolute_difference_as_percent_of_the_mean_size": 12.8, "mean_absolute_difference_in_changes_between_members_as_percent_of_their_mean_size": 19.4}, "LDA against r²SCAN+rVV10": {"on_each_member's_sign": {"agree": 2, "disagree": 0}, "on_each_pair's_order": {"agree": 1, "disagree": 0}, "mean_difference": -0.195, "mean_absolute_difference_as_percent_of_the_mean_size": 16.6, "mean_absolute_difference_in_changes_between_members_as_percent_of_their_mean_size": 16.1}, "RPBE against r²SCAN+rVV10": {"on_each_member's_sign": {"agree": 2, "disagree": 0}, "on_each_pair's_order": {"agree": 1, "disagree": 0}, "mean_difference": -0.12, "mean_absolute_difference_as_percent_of_the_mean_size": 10.2, "mean_absolute_difference_in_changes_between_members_as_percent_of_their_mean_size": 12.9}}}, {"quantity": "the upward polarisation in the film's middle, as a share of the bulk's at the same strain, after relaxing from the upward state", "methods_and_checks": ["Each is a shorted, periodic stack at 0 K, relaxed in r²SCAN+rVV10 in VASP from one domain, with interfaces that the learned potential PET-MAD proposed. The other methods are single points on that structure. The electrodes are strained onto the film, by amounts and in cells that can differ between members. An alloy is one ordered arrangement. A stack with an electrode of pure Fe, Co or Ni has collinear spin, and any other has no spin, even if it's magnetic. The barriers' changes on switching also miss our mark. Eight are a mean of 0.7 eV (130%) from measured ones, which is worse than guessing no change. SrRuO₃'s screening length on BaTiO₃ is 2.1 and 3.4 times two measured ones. An electrode twice as thick moved two stacks' changes by 0.05 eV (14 and 10%). Faces of nearly the same energy can have very different barriers, and the search can miss a lower one. Between HfO₂, Hf₀.₅Zr₀.₅O₂ and ZrO₂ on one electrode, beyond the usual shift between those films, 30% of the barriers differed by over 0.25 eV (14% of their mean), and the worst by 2.5 eV, which can reverse the change on switching. So such a difference may come from the face that was found, and not from the film or electrode."], "members": [{"member": "PbTiO₃", "note": "Its cell has 15 Å², with an electrode strained by up to 9%. It has doubts on the k-mesh and carriers that may spill into the film in r²SCAN+rVV10.", "r²SCAN+rVV10": 0.84}, {"member": "PbZr₀.₅Ti₀.₅O₃", "note": "Its cell has 32 Å², with an electrode strained by up to 0%. It has no rotation axis, so its faces can slide as they relax. ", "r²SCAN+rVV10": 1.0}]}, {"quantity": "the top electrode's electron barrier with the polarisation pointing away from it, less that with it pointing towards it, in eV", "methods_and_checks": ["Each is a shorted, periodic stack at 0 K, relaxed in r²SCAN+rVV10 in VASP from one domain, with interfaces that the learned potential PET-MAD proposed. The other methods are single points on that structure. The electrodes are strained onto the film, by amounts and in cells that can differ between members. An alloy is one ordered arrangement. A stack with an electrode of pure Fe, Co or Ni has collinear spin, and any other has no spin, even if it's magnetic. A barrier is the distance from the Fermi level to the film's band edge, extrapolated to its outermost cations along the straight line of the electrostatic potential at its middle's atoms, whose slope is the field. In a polar (001) fluorite that line is fitted with a tail from each face, which falls to 31% a plane, so its field is the one that the middle would have without the faces' distortions. A cubic electrode on a perovskite starts from one registry in both polarities, and otherwise each polarity has its own lowest interfaces. A change in their bonding can outweigh the imperfect screening, and reverse the sign. The barriers' changes on switching also miss our mark. Eight are a mean of 0.7 eV (130%) from measured ones, which is worse than guessing no change. SrRuO₃'s screening length on BaTiO₃ is 2.1 and 3.4 times two measured ones. An electrode twice as thick moved two stacks' changes by 0.05 eV (14 and 10%). Faces of nearly the same energy can have very different barriers, and the search can miss a lower one. Between HfO₂, Hf₀.₅Zr₀.₅O₂ and ZrO₂ on one electrode, beyond the usual shift between those films, 30% of the barriers differed by over 0.25 eV (14% of their mean), and the worst by 2.5 eV, which can reverse the change on switching. So such a difference may come from the face that was found, and not from the film or electrode."], "members": [{"member": "PbTiO₃", "note": "Its cell has 15 Å², with an electrode strained by up to 9%. It has doubts on the k-mesh and carriers that may spill into the film in r²SCAN+rVV10.", "r²SCAN+rVV10": 1.08, "PBEsol": 1.02, "LDA": 1.04, "RPBE": 1.05}, {"member": "PbZr₀.₅Ti₀.₅O₃", "note": "Its cell has 32 Å², with an electrode strained by up to 0%. It has no rotation axis, so its faces can slide as they relax. ", "r²SCAN+rVV10": 0.06, "PBEsol": 0.13, "LDA": 0.15, "RPBE": 0.13}], "agreement": {"margin": 0.05, "all methods": {"on_each_member's_sign": {"agree": 2, "disagree": 0}, "on_each_pair's_order": {"agree": 1, "disagree": 0}}, "PBEsol against r²SCAN+rVV10": {"on_each_member's_sign": {"agree": 2, "disagree": 0}, "on_each_pair's_order": {"agree": 1, "disagree": 0}, "mean_difference": 0.005, "mean_absolute_difference_as_percent_of_the_mean_size": 11.4, "mean_absolute_difference_in_changes_between_members_as_percent_of_their_mean_size": 12.7}, "LDA against r²SCAN+rVV10": {"on_each_member's_sign": {"agree": 2, "disagree": 0}, "on_each_pair's_order": {"agree": 1, "disagree": 0}, "mean_difference": 0.025, "mean_absolute_difference_as_percent_of_the_mean_size": 11.4, "mean_absolute_difference_in_changes_between_members_as_percent_of_their_mean_size": 12.7}, "RPBE against r²SCAN+rVV10": {"on_each_member's_sign": {"agree": 2, "disagree": 0}, "on_each_pair's_order": {"agree": 1, "disagree": 0}, "mean_difference": 0.02, "mean_absolute_difference_as_percent_of_the_mean_size": 8.8, "mean_absolute_difference_in_changes_between_members_as_percent_of_their_mean_size": 9.8}}}, {"quantity": "the top electrode's effective screening length, in Å", "methods_and_checks": ["Each is a shorted, periodic stack at 0 K, relaxed in r²SCAN+rVV10 in VASP from one domain, with interfaces that the learned potential PET-MAD proposed. The other methods are single points on that structure. The electrodes are strained onto the film, by amounts and in cells that can differ between members. An alloy is one ordered arrangement. A stack with an electrode of pure Fe, Co or Ni has collinear spin, and any other has no spin, even if it's magnetic. A barrier is the distance from the Fermi level to the film's band edge, extrapolated to its outermost cations along the straight line of the electrostatic potential at its middle's atoms, whose slope is the field. In a polar (001) fluorite that line is fitted with a tail from each face, which falls to 31% a plane, so its field is the one that the middle would have without the faces' distortions. The effective screening length is ε₀ times the barrier's change on switching, over the displacement field's. A cubic electrode on a perovskite starts from one registry in both polarities, and otherwise each polarity has its own lowest interfaces. A change in their bonding can outweigh the imperfect screening, and reverse the sign. The barriers' changes on switching also miss our mark. Eight are a mean of 0.7 eV (130%) from measured ones, which is worse than guessing no change. SrRuO₃'s screening length on BaTiO₃ is 2.1 and 3.4 times two measured ones. An electrode twice as thick moved two stacks' changes by 0.05 eV (14 and 10%). Faces of nearly the same energy can have very different barriers, and the search can miss a lower one. Between HfO₂, Hf₀.₅Zr₀.₅O₂ and ZrO₂ on one electrode, beyond the usual shift between those films, 30% of the barriers differed by over 0.25 eV (14% of their mean), and the worst by 2.5 eV, which can reverse the change on switching. So such a difference may come from the face that was found, and not from the film or electrode."], "members": [{"member": "PbTiO₃", "note": "Its cell has 15 Å², with an electrode strained by up to 9%. It has doubts on the k-mesh and carriers that may spill into the film in r²SCAN+rVV10.", "r²SCAN+rVV10": 0.064}, {"member": "PbZr₀.₅Ti₀.₅O₃", "note": "Its cell has 32 Å², with an electrode strained by up to 0%. It has no rotation axis, so its faces can slide as they relax. ", "r²SCAN+rVV10": 0.003}]}, {"quantity": "the field along the polarisation, in MV/cm", "methods_and_checks": ["Each is a shorted, periodic stack at 0 K, relaxed in r²SCAN+rVV10 in VASP from one domain, with interfaces that the learned potential PET-MAD proposed. The other methods are single points on that structure. The electrodes are strained onto the film, by amounts and in cells that can differ between members. An alloy is one ordered arrangement. A stack with an electrode of pure Fe, Co or Ni has collinear spin, and any other has no spin, even if it's magnetic. A barrier is the distance from the Fermi level to the film's band edge, extrapolated to its outermost cations along the straight line of the electrostatic potential at its middle's atoms, whose slope is the field. In a polar (001) fluorite that line is fitted with a tail from each face, which falls to 31% a plane, so its field is the one that the middle would have without the faces' distortions. A cubic electrode on a perovskite starts from one registry in both polarities, and otherwise each polarity has its own lowest interfaces. A change in their bonding can outweigh the imperfect screening, and reverse the sign. The barriers' changes on switching also miss our mark. Eight are a mean of 0.7 eV (130%) from measured ones, which is worse than guessing no change. SrRuO₃'s screening length on BaTiO₃ is 2.1 and 3.4 times two measured ones. An electrode twice as thick moved two stacks' changes by 0.05 eV (14 and 10%). Faces of nearly the same energy can have very different barriers, and the search can miss a lower one. Between HfO₂, Hf₀.₅Zr₀.₅O₂ and ZrO₂ on one electrode, beyond the usual shift between those films, 30% of the barriers differed by over 0.25 eV (14% of their mean), and the worst by 2.5 eV, which can reverse the change on switching. So such a difference may come from the face that was found, and not from the film or electrode."], "members": [{"member": "PbTiO₃", "note": "Its cell has 15 Å², with an electrode strained by up to 9%. It has doubts on the k-mesh and carriers that may spill into the film in r²SCAN+rVV10.", "r²SCAN+rVV10": -3.31, "PBEsol": -3.12, "LDA": -3.19, "RPBE": -3.21}, {"member": "PbZr₀.₅Ti₀.₅O₃", "note": "Its cell has 32 Å², with an electrode strained by up to 0%. It has no rotation axis, so its faces can slide as they relax. ", "r²SCAN+rVV10": -0.17, "PBEsol": -0.37, "LDA": -0.45, "RPBE": -0.39}], "agreement": {"margin": 0.3, "all methods": {"on_each_member's_sign": {"agree": 1, "disagree": 0, "too_close_to_tell": 1}, "on_each_pair's_order": {"agree": 1, "disagree": 0}}, "PBEsol against r²SCAN+rVV10": {"on_each_member's_sign": {"agree": 1, "disagree": 0, "too_close_to_tell": 1}, "on_each_pair's_order": {"agree": 1, "disagree": 0}, "mean_difference": -0.005, "mean_absolute_difference_as_percent_of_the_mean_size": 11.2, "mean_absolute_difference_in_changes_between_members_as_percent_of_their_mean_size": 12.4}, "LDA against r²SCAN+rVV10": {"on_each_member's_sign": {"agree": 1, "disagree": 0, "too_close_to_tell": 1}, "on_each_pair's_order": {"agree": 1, "disagree": 0}, "mean_difference": -0.08, "mean_absolute_difference_as_percent_of_the_mean_size": 11.5, "mean_absolute_difference_in_changes_between_members_as_percent_of_their_mean_size": 12.7}, "RPBE against r²SCAN+rVV10": {"on_each_member's_sign": {"agree": 1, "disagree": 0, "too_close_to_tell": 1}, "on_each_pair's_order": {"agree": 1, "disagree": 0}, "mean_difference": -0.06, "mean_absolute_difference_as_percent_of_the_mean_size": 9.2, "mean_absolute_difference_in_changes_between_members_as_percent_of_their_mean_size": 10.2}}}]}